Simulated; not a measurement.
{"step": "Ge–H → bare Ge + H in a nearby bond, in a cell of charge +1", "site": "a dangling bond on Ge, backed by three Ge", "place": "0.6 Å into the Ge from interface 2, the lower (001) face of Ge under Al₂O₃", "stack": "Al₂O₃ on Ge(001)", "series": ["H that leaves one passivated site, to end in a nearby bond (at H116, a dangling bond on Ge, backed by three Ge) in a stack of Al₂O₃ on Ge(001), by the charge", "the step X–H → bare X + H in a nearby bond, in a cell of charge +1 (X is the site's own atom), at the dangling bonds in a stack of Al₂O₃ on Ge(001)"], "model": "The clean cell has 242 atoms and is 11.4 × 11.4 Å in the plane. It repeats 17 Å of Ge and 13 Å of amorphous Al₂O₃, with no vacuum. The cell is a periodic stack of 17 Å of Ge(001), at its own r²SCAN lattice in the plane, and 13 Å of amorphous Al₂O₃, of about 3.1 g/cm³. The channel's two faces have 25 Ge–O and 4 Ge–H bonds, and 2 Ge–Ge between their own atoms. The film has just enough oxygen to close every shell. The learned potentials NEP89 and PET-MAD melted the film and cooled it over about 140 ps, with restraints that kept the faces' chosen bonds, the layers and a small dipole, and kept it from crystallising. It was chosen from several such quenches for a clean gap and a weak field in the channel, in r²SCAN. r²SCAN made and undid 12 defects in it, to let it settle, and relaxed its atoms and its period. A real interface has many local structures, and this is only one model. ", "method": "Plane-wave PAW DFT in our DFT code, with waves that fade out about a cutoff of 510 eV and end at 561, the one k-point (¼, ¼, ¼) and 0.01 eV of Gaussian smearing. A model of springs sketched routes for this step, with its possible partners and the sides from which they meet. A learned potential followed those, and proposed 2 routes. The meta-GGA r²SCAN took a single point at each one's top, and relaxed the ends of each, with all atoms free in a fixed lattice. It ran a climbing-image nudged elastic band of five inner images on 1 of them. The values in the screened hybrid HSE06 and the double range-separated hybrid HISS are single points on r²SCAN's structures. A charge's periodic images are removed by this study's own solution of Komsa and Pasquarello's model for layered dielectrics. A band edge is the bulk's in the same functional, lined up by the potential in its layer. Every functional's start, top and end were solved with a search for lower electronic states. This is one step at one site of one model, and another mechanism can be lower. The energies have no vibrations, tunnelling or temperature.", "known_errors": "Against 10 measured activation energies of H₂'s reaction with dangling bonds and of the H's loss, with zero-point terms, HSE06 was 0.35 eV off on average (16% of their size). That missed our marks, but beat predicting no change between like cases. The others' mean misses were: HISS 0.36 eV (17%), r²SCAN 0.39 eV (18%). At the Si and Ge of a channel, its barriers counted from H₂ in the gas were on average 0.33 eV too low (21%), and its energies to free an H atom 0.48 eV too high (18%). Some of the measured barriers count from H₂ dissolved in the oxide, which could move that first error by 0.1 eV (6%) either way. Those are all in Si, SiGe, SiC or SiO₂, and no other material's, passivant's or step's energy was checked. This stack's HSE06 barrier for holes from Ge into amorphous Al₂O₃, as a mean over its interfaces, is 0.90 eV (28%) under one laboratory's measurement. In 162 cases drawn at random, a wider search from another seed found a top over 0.1 eV lower in r²SCAN for 11, by up to 1.05 eV (65% of its barrier). In 124 cases, VASP's r²SCAN barrier on the same structures differed by 0.01 eV on average (0.9%).", "notes": ["The hybrids' values are single points on r²SCAN's path.", "In HSE06, HISS and r²SCAN throughout the step a carrier stays in the stack's own bands, or on atoms further from the site, so the reacting atoms have another charge than the cell's, and the energies have no correction."], "conventions": "The reaction energy is the end's less the start's. Each is this route's own local minimum, with the reactants or the products side by side, and their lowest form can lie well under it. Atoms keep their numbers in the clean stack, but for added ones and the site's own H, which follow those, and z runs across the layers. Each near atom is given in one periodic image, so a bond may cross the cell's edge. An IAO charge is an atom's charge in our DFT code's intrinsic atomic orbitals. This thin cell's gap is wider than the bulk's, so it can hold a carrier on atoms that it would leave in a thick layer.", "bonds_in_r²SCAN": {"broken": ["Ge1–Ge9", "Ge6–H243"], "formed": ["Ge1–H243", "Ge9–H243"]}, "barrier_eV": {"HSE06": 2.03, "HISS": 2.36, "r²SCAN": 1.92}, "reverse_barrier_eV": {"HSE06": 0.73, "HISS": 0.85, "r²SCAN": 0.7}, "reaction_energy_eV": {"HSE06": 1.3, "HISS": 1.52, "r²SCAN": 1.23}, "agreement_of_the_functionals": {"spread_of_the_barrier": "0.44 eV, or 22% of HSE06's barrier", "all_give_the_reaction_energy_one_sign": true}, "paths": {"r²SCAN": {"distance_along_it_angstrom": [0.0, 0.95, 1.85, 2.52, 3.38, 4.06, 4.72], "uncorrected_energy_eV": [0.0, 0.33, 1.1, 1.12, 1.92, 1.38, 1.23], "lengths_angstrom": {"Ge1–Ge9": [2.49, 2.51, 2.51, 2.49, 2.75, 3.11, 3.33], "Ge1–H243": [4.48, 3.75, 3.22, 2.91, 2.1, 1.66, 1.65], "Ge6–H243": [1.52, 1.51, 1.57, 1.67, 2.14, 2.73, 3.11], "Ge9–H243": [3.43, 2.85, 2.05, 1.74, 1.64, 1.77, 1.74]}}}, "hydrogen's_vibrations_in_r²SCAN": {"moving_atoms_with_all_others_held": ["H243"], "harmonic_modes_per_cm": {"start": [529, 650, 2134], "top": ["826i", 568, 1565], "end": [568, 678, 1625]}, "zero_point_energy_to_add_eV": {"barrier": {"H": -0.073, "D": -0.052}, "reverse_barrier": {"H": -0.046, "D": -0.032}, "reaction_energy": {"H": -0.027, "D": -0.019}}}, "rates": {"about": "Estimates as (kT/h) exp(−barrier/kT), with any zero-point term above, and with no entropy or tunnelling. They are for atoms that already lie as at that end, so the supply of a reactant isn't in them. A barrier under 0.15 eV has none, nor has a path with no top between its ends, or an end that is held or that lies over a dip. The isotope ratio is from the harmonic partition functions of the modes above. An error of 0.1 eV is a factor of 18 at 125 °C, and of 6 at 400 °C.", "forward at 125 °C": {"log10_per_second": {"HSE06": -11.9, "HISS": -16.0, "r²SCAN": -10.5}, "spread_in_decades": 5.5, "rate_over_that_with_D_for_every_moving_H": 2.1}, "forward at 400 °C": {"log10_per_second": {"HSE06": -1.5, "HISS": -4.0, "r²SCAN": -0.7}, "spread_in_decades": 3.3, "rate_over_that_with_D_for_every_moving_H": 1.7}, "reverse at 125 °C": {"log10_per_second": {"HSE06": 4.3, "HISS": 2.7, "r²SCAN": 4.6}, "spread_in_decades": 1.9, "rate_over_that_with_D_for_every_moving_H": 1.6}, "reverse at 400 °C": {"log10_per_second": {"HSE06": 8.0, "HISS": 7.1, "r²SCAN": 8.3}, "spread_in_decades": 1.2, "rate_over_that_with_D_for_every_moving_H": 1.5}}, "electrons_in_HSE06": {"gap of Ge, eV": 0.67, "start": {"iao_charges": {"H243": 0.03, "Ge6": 0.13, "Ge1": 0.87, "Ge9": -0.02}, "hirshfeld_spins": {"Ge86": 0.1, "Ge83": 0.04, "Ge89": 0.04, "Ge85": 0.03}}, "top": {"iao_charges": {"H243": 0.06, "Ge6": 0.14, "Ge1": 0.89, "Ge9": 0.02}, "hirshfeld_spins": {"Ge86": 0.08, "Ge89": 0.04, "Ge83": 0.04, "Ge85": 0.03}}, "end": {"iao_charges": {"H243": -0.13, "Ge6": 0.09, "Ge1": 1.02, "Ge9": 0.17}, "hirshfeld_spins": {"Ge86": 0.1, "Ge83": 0.04, "Ge89": 0.04, "Ge85": 0.04}}}, "ends_in_r²SCAN": {"start": [{"atom": "H243", "bonds_angstrom": {"Ge6": 1.516}}, {"atom": "Ge6", "bonds_angstrom": {"H243": 1.516, "Ge16": 2.425, "Ge9": 2.435, "Ge3": 2.477}, "bond_angles_degrees": [99.6, 103.9, 107.9, 109.7, 116.2, 118.5]}, {"atom": "Ge1", "bonds_angstrom": {"O111": 1.743, "O108": 1.907, "Ge9": 2.495, "Ge10": 2.497}, "bond_angles_degrees": [98.4, 99.5, 108.5, 110.2, 119.3, 121.1]}, {"atom": "Ge9", "bonds_angstrom": {"Ge6": 2.435, "Ge17": 2.479, "Ge22": 2.491, "Ge1": 2.495}, "bond_angles_degrees": [98.9, 100.1, 105.1, 111.2, 117.3, 119.9]}], "end": [{"atom": "H243", "bonds_angstrom": {"Ge1": 1.654, "Ge9": 1.743}, "bond_angles_degrees": [157.5]}, {"atom": "Ge6", "bonds_angstrom": {"Ge9": 2.484, "Ge16": 2.516, "Ge3": 2.561}, "bond_angles_degrees": [86.8, 88.0, 93.1]}, {"atom": "Ge1", "bonds_angstrom": {"H243": 1.654, "O111": 1.725, "O108": 1.843, "Ge10": 2.489}, "bond_angles_degrees": [101.2, 102.2, 104.3, 105.2, 109.3, 131.1]}, {"atom": "Ge9", "bonds_angstrom": {"H243": 1.743, "Ge17": 2.466, "Ge22": 2.473, "Ge6": 2.484}, "bond_angles_degrees": [93.0, 98.1, 102.2, 108.8, 116.2, 129.6]}]}, "near_atoms_in_r²SCAN_angstrom": {"start": {"H243": [-1.66, 1.55, -1.11], "Ge9": [-0.01, -0.01, 1.45], "Ge1": [1.76, -1.09, 0.06], "Ge6": [-1.07, 1.83, 0.26], "O111": [1.34, -2.14, -1.26], "O108": [2.69, 0.26, -0.9], "O137": [0.51, 1.57, -2.39], "O224": [-0.69, -1.34, -2.77], "O115": [-3.0, -0.9, -0.82], "Al197": [-0.36, 0.33, -3.3], "Ge3": [0.77, 3.49, 0.35], "Al183": [2.21, 0.83, -2.66], "Ge22": [-1.37, -1.49, 2.92], "Ge17": [1.45, 1.26, 3.0], "Al176": [-2.49, -1.23, -2.49], "O219": [-2.17, 0.55, -3.2], "O149": [1.49, -0.42, -3.61], "Al159": [0.86, -3.82, -1.27], "Ge16": [-2.81, 2.8, 1.64], "Al191": [0.84, -2.07, -3.51], "O113": [1.28, 3.82, -1.29], "Ge2": [4.09, 1.18, 0.02], "Ge10": [3.05, -2.73, 1.43], "Al158": [0.88, 3.32, -2.99], "Ge27": [0.01, 2.7, 4.41], "O230": [-0.61, 3.47, -4.11]}, "top, those over 0.1 Å from the start": {"H243": [0.0, 0.0, 0.0], "Ge9": [-0.11, 0.14, 1.63], "Ge6": [-1.22, 1.75, -0.21], "Ge3": [0.69, 3.38, 0.31], "Ge17": [1.56, 1.34, 3.0], "Ge16": [-2.76, 2.72, 1.56]}, "end, those over 0.1 Å from the start": {"H243": [0.67, -0.63, 0.57], "Ge9": [-0.33, 0.3, 1.66], "Ge1": [2.06, -1.22, -0.09], "Ge6": [-1.24, 1.71, -0.16], "O111": [1.44, -2.2, -1.37], "Ge3": [0.66, 3.37, 0.3], "Ge16": [-2.74, 2.74, 1.58], "Ge10": [3.11, -2.82, 1.5]}}, "run_times": ["r²SCAN relaxation in our DFT code (242 atoms): 102 s on 16 vCPUs (AMD EPYC).", "r²SCAN single point with a search for lower states in our DFT code, 4 runs (242 atoms): 150 to 678 s each on 16 vCPUs (AMD EPYC, Intel Xeon).", "sketches of the reaction's routes from a model of springs: 3 s on 2 vCPUs (AMD EPYC).", "searches for saddles and their ends with a learned potential, and not DFT (242 atoms): 30 s on one shared H100.", "r²SCAN single point in our DFT code, 2 runs (242 atoms): 229 to 348 s each on 16 vCPUs (Intel Xeon).", "r²SCAN relaxation of a reaction's end in our DFT code, 4 runs (242 atoms): 354 to 584 s each on 16 vCPUs (AMD EPYC, Intel Xeon).", "r²SCAN elastic band in our DFT code (242 atoms): 1,403 s on 32 vCPUs (AMD EPYC).", "HSE06 single point with a search for lower states in our DFT code, 3 runs (242 atoms): 999 to 2,223 s each on 32 vCPUs (AMD EPYC, Intel Xeon).", "HSE06 single point with a search for lower states in our DFT code (242 atoms): 47 s on one H100.", "HISS single point with a search for lower states in our DFT code, 3 runs (242 atoms): 1,171 to 1,386 s each on 32 vCPUs (AMD EPYC).", "HISS single point with a search for lower states in our DFT code (242 atoms): 59 s on one H100.", "r²SCAN displacements of hydrogen in our DFT code, 3 runs (242 atoms): 535 to 733 s each on 16 vCPUs (AMD EPYC)."]}